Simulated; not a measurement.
{"formula": "C28H18Cl6", "space_group": "P-1", "property": "band gap under pressure", "method": {"name": "r²SCAN+rVV10, from cells of slightly less and more volume with the shape and atoms relaxed, at 0 K", "program": "dft", "known_error": "In our tests of r²SCAN on nine mostly stiff crystals without moments, the gap's dE/d ln V was on average 1.0 eV from the measured one and its dE/dP 7 meV per GPa, though a soft crystal's error per GPa can be many times that."}, "notes": ["Its molecules, chains or layers are only weakly bound to one another, so the modulus, and any slope per GPa, is rough.", "The remaining notes are on the crystal's structure and ground state.", "In a crystal of molecules, the gap in r²SCAN+rVV10 was typically 35 to 45% narrower than by G₀W₀ in our tests."], "structure": {"cell": {"a": 7.666, "b": 9.055, "c": 10.222, "alpha": 66.94, "beta": 88.4, "gamma": 66.82}, "sites": [["C", "2i", -0.0006, 0.3555, 0.4244], ["C", "2i", 0.0322, 0.2068, 0.5505], ["C", "2i", 0.0678, 0.5123, 0.1797], ["C", "2i", 0.0749, 0.4892, 0.0408], ["C", "2i", 0.0995, 0.3439, 0.3103], ["C", "2i", 0.1685, 0.7638, 0.092], ["C", "2i", 0.169, 0.0446, 0.5622], ["C", "2i", 0.1996, 0.5958, 0.1947], ["C", "2i", 0.2324, 0.1788, 0.3236], ["C", "2i", 0.2677, 0.0289, 0.4492], ["C", "2i", 0.2849, 0.8454, 0.1006], ["C", "2i", 0.3512, 0.5102, 0.3068], ["C", "2i", 0.4351, 0.7566, 0.2139], ["C", "2i", 0.4699, 0.5895, 0.3167], ["H", "2i", 0.0454, 0.7834, 0.3608], ["H", "2i", 0.0541, 0.8307, 0.0017], ["H", "2i", 0.0788, 0.3929, 0.828], ["H", "2i", 0.1039, 0.5164, 0.5847], ["H", "2i", 0.2632, 0.974, 0.0192], ["H", "2i", 0.3127, 0.1654, 0.2369], ["H", "2i", 0.3728, 0.9013, 0.4593], ["H", "2i", 0.3793, 0.3791, 0.3869], ["H", "2i", 0.4099, 0.4797, 0.5976], ["Cl", "2i", 0.2209, 0.8587, 0.7219], ["Cl", "2i", 0.2991, 0.427, 0.9854], ["Cl", "2i", 0.4138, 0.146, 0.7745]], "relaxed_in": "r²SCAN+rVV10", "starting_structure": "a measured one from the Crystallography Open Database"}, "values": {"gap_slope_with_pressure_meV_per_GPa": -169, "gap_slope_with_log_volume_eV": 1.96, "least_direct_gap_slope_with_log_volume_eV": 2.16, "hydrostatic_bulk_modulus_GPa": 11.5}, "ground_state": {"method": "r²SCAN+rVV10", "program": "dft", "energy_above_hull_meV_per_atom": 193, "band_gap_eV": 3.74, "magnetic_order": "none"}, "notes_on_the_results": {"notes": ["With 2% less and more volume (steps of 0.02 in ln V), and the shape and atoms relaxed, the pressure changes by +0.25 and −0.21 GPa, which is a bulk modulus of 11.5 GPa. Each 1% of volume changes a by 0.28%, b by 0.49% and c by 0.22%, and the angles too.", "The r²SCAN+rVV10 gap changes by −40 meV when squeezed and by +38 meV when stretched, so dE/d ln V is 1.96 eV and dE/dP is −169.5 meV per GPa.", "The least direct gap changes by −44 meV when squeezed and by +42 meV when stretched, so its dE/d ln V is 2.16 eV and its dE/dP is −186.7 meV per GPa."]}, "run_times": {"this_property": ["r²SCAN+rVV10 relaxation in a fixed cell, 11 runs (52 atoms, 80 k-points): from 32 s (1 step) to 3.1 min (9 steps) on 16 vCPUs (Intel Xeon), summing to 17 min.", "r²SCAN+rVV10 single point with band energies, 3 runs (52 atoms, 18 k-points): from 23 s to 39 s (both of those: bands at 54 k-points) on 16 vCPUs (Intel Xeon), summing to 99 s.", "Together these used 4.9 vCPU-hours."]}}